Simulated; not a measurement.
{"formula": "Na6BaBr8", "space_group": "Fm-3m", "property": "electric field gradients and quadrupole couplings", "method": {"name": "r²SCAN+rVV10", "program": "dft", "known_error": "In our tests on 74 crystals, 83 quadrupole couplings of various elements lay typically 10% from the measured ones, and within 25% four times in five, though small ones can be far off."}, "notes": ["The gradients are for atoms at rest. Vzz is the tensor's principal value of largest size. A coupling is the size of eQVzz/h, for the isotope's tabulated quadrupole moment Q (Stone, IAEA, INDC(NDS)-0833, 2021). A site's number counts its element's sites in the structure's order.", "The remaining notes are on the crystal's structure and ground state.", "The gap of a halide in r²SCAN+rVV10 is typically 25 to 35% too narrow, by our tests."], "caution": "Some of these results are doubtful; see the notes after them.", "structure": {"cell": {"a": 11.992}, "sites": [["Na", "24d", 0, 0.25, 0.25], ["Ba", "4a", 0, 0, 0], ["Br", "8c", 0.25, 0.25, 0.25], ["Br", "24e", 0.2613, 0, 0]], "relaxed_in": "r²SCAN+rVV10", "starting_structure": "a calculated one from the Alexandria database"}, "values": {"sites": {"Na": {"Vzz_1e21_V_per_m2": -0.181, "asymmetry": 0.83, "isotope": "23Na", "quadrupole_coupling_size_MHz": 0.454, "highest_NQR_line_MHz": 0.252}, "Ba": {"Vzz_1e21_V_per_m2": 0.0}, "Br1": {"Vzz_1e21_V_per_m2": 0.0}, "Br2": {"Vzz_1e21_V_per_m2": -6.24, "asymmetry": 0.0, "Vzz_axis": "along ⟨100⟩ (towards a neighbouring Ba)", "isotope": "79Br", "quadrupole_coupling_size_MHz": 46.6, "highest_NQR_line_MHz": 23.3}}}, "ground_state": {"method": "r²SCAN+rVV10", "program": "dft", "energy_above_hull_meV_per_atom": 66, "magnetic_order": "none"}, "notes_on_the_results": {"notes": ["By Löwdin's projections, Br2's p orbital along the axis of Vzz holds 1.87 electrons, and the two across it 1.88 each on average. These counts move charge from anions to cations, so they compare only between sites with like neighbours, and to about 0.03 electron. In our tests an imbalance of under 0.2 electron followed the gradient poorly.", "Where the asymmetry is near 1, Vzz's sign and axis say little."]}, "run_times": {"this_property": ["r²SCAN+rVV10 single point with electric field gradients (15 atoms, 5×5×5 k-mesh): 23 s on 4 vCPUs (Intel Xeon).", "r²SCAN+rVV10 single point (15 atoms, 5×5×5 k-mesh): 22 s on 4 vCPUs (Intel Xeon).", "Together these used 3.0 vCPU-minutes."]}}